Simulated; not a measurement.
{"formula": "La2PuN4", "space_group": "Pbam", "property": "orbital make-up of the electronic states", "method": {"name": "r²SCAN, with Löwdin's projections of the states", "program": "our DFT code", "known_error": "In our tests on 61 crystals, our DFT code and VASP agreed within 0.05 eV on a centre and 1 point on a share nine times in ten, but another choice of orbitals often changes a share by 10 to 60% of itself, and typically moves a centre by 0.1 eV, or by 0.3 for an early metal's d and 0.7 for a metal's p."}, "notes": ["Our DFT code projects the states on free atoms' orbitals, made orthogonal by Löwdin's method, and our own script averages over energy, so counts and shares are approximate.", "A shell's centre is the mean energy of the middle 80% of its filled states, over all its element's atoms, and its marks are the means around their 10% and 90% points. Its count includes its share of the bonds, so a formally empty shell has one too.", "What a shell has below the lowest energy that is counted, as in the 2s bands of N, O and F, is left out, so its count can be short.", "Energies are from the valence-band top, and states are counted down to −12 eV. A shell may have gaps between its marks, so its centre is a mean and needn't be a level. Weight in a distant band can pull a mark far out, and the centre too.", "In reality the 5f states of Pu are much changed by spin–orbit coupling and by correlation, which are left out, so their figures are only a rough guide.", "The shares of the highest filled and the lowest empty state are means over any states that are degenerate with them. Those within 0.3 eV can differ, since a flatter band nearby can outweigh that state.", "The rest of the states lies in shells that aren't named, such as most elements' outer s, or in no orbital, as between the atoms. Most metals' empty p shells aren't projected on, so their neighbours' counts and shares take in part of that weight.", "The d shells of La and Pu are wide enough to take in part of the neighbours' states, so their weight in the filled states can be too high.", "The f shell of La is empty in the free atom, so its count is mixed in from other states, and its weight in the filled states depends much on the projection.", "The remaining notes are on the crystal's structure and ground state.", "A partly filled 5f shell has several states in r²SCAN, and a calculation can end in one that is up to 0.1 eV per atom above the lowest, with another gap and another ranking of the magnetic orders.", "r²SCAN puts the filled 5f levels of plutonium too high and the empty ones too low, so the real gap may be much wider than r²SCAN's.", "r²SCAN can choose the wrong magnetic order, or give one to a crystal that really has none."], "caution": "The crystal's structure or ground state is in some doubt; see the notes after the results.", "values": {"filled_shells": {"La 5d": {"electrons_per_atom": 1.5, "centre_eV": -2.54, "lower_mark_eV": -6.8, "upper_mark_eV": -1.1}, "La 4f": {"electrons_per_atom": 0.2, "centre_eV": -1.97, "lower_mark_eV": -4.7, "upper_mark_eV": -0.8}, "Pu 6d": {"electrons_per_atom": 1.8, "centre_eV": -2.97, "lower_mark_eV": -4.6, "upper_mark_eV": -1.6}, "Pu 5f": {"electrons_per_atom": 5.0, "centre_eV": -1.46, "lower_mark_eV": -2.9, "upper_mark_eV": -0.3}, "N 2p": {"electrons_per_atom": 3.7, "centre_eV": -2.26, "lower_mark_eV": -3.6, "upper_mark_eV": -0.9}}, "shares_within_0.3_eV_of_the_valence_band_top_percent": {"Pu 5f": 66, "N 2p": 24, "La 5d": 4, "La 4f": 1, "Pu 6d": 1, "the rest": 3}, "shares_within_0.3_eV_of_the_conduction_band_bottom_percent": {"Pu 5f": 73, "N 2p": 13, "La 5d": 8, "La 4f": 2, "Pu 6d": 2, "the rest": 3}, "shares_of_the_highest_filled_state_percent": {"Pu 5f": 74, "N 2p": 17, "La 5d": 4, "La 4f": 1, "Pu 6d": 1, "the rest": 2}, "shares_of_the_lowest_empty_state_percent": {"Pu 5f": 81, "N 2p": 7, "La 5d": 6, "Pu 6d": 3, "La 4f": 1, "the rest": 2}}, "structure": {"cell": {"a": 6.137, "b": 10.038, "c": 3.64}, "sites": [["La", "4g", 0.0695, 0.3244, 0], ["Pu", "2b", 0, 0, 0.5], ["N", "4g", 0.2275, 0.0474, 0], ["N", "4h", 0.1289, 0.8205, 0.5]], "relaxed_in": "r²SCAN", "starting_structure": "a calculated one from the Alexandria database"}, "ground_state": {"method": "r²SCAN", "program": "our DFT code", "energy_above_hull_meV_per_atom": 0, "magnetic_order": "antiferromagnetic"}, "notes_on_the_results": {"notes": ["The remaining notes are on the crystal's structure and ground state.", "The ground state's moments on plutonium are the spins alone, without the orbital moments that spin–orbit coupling brings. The real moments on plutonium, and their order, may be quite different, or they may vanish."]}, "run_times": {"this_property": ["Our DFT code, r²SCAN single point with density of states (28 atoms, 72 k-points, 450-point k-mesh for the density of states, spin-polarised): 6.3 min on 16 vCPUs (Intel Xeon)."]}}